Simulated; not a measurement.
{"formula": "CaPt4Al6", "space_group": "P-6m2", "property": "optical response and colour of a metal", "method": {"name": "r²SCAN", "program": "dft", "known_error": "In our tests on 21 metals, its reflectance near 633 nm missed the measured one by 4 percentage points in the median, but by 19 to 28 in copper, TiN and AuAl₂, and in an earlier test by 38 in VN."}, "notes": ["The spectrum is that of independent particles, without local fields or spin–orbit coupling. The free electrons' damping isn't calculated, but taken as 0.1 eV. The transitions between bands are smeared by 0.1 eV, and their lifetimes, which would smooth peaks and dips, are left out.", "A reflectance is a flat surface's at normal incidence, and the colour is that of its mirror reflection in daylight. They and ε are means over polarisations. The film is free-standing and has that mean ε, and the sunlight is AM1.5G. The sphere is far smaller than the wavelength, and a value for a range is a mean over photon energy.", "The lowest plasmon is taken as the first energy at which ε₁ rises through zero with an ε₂ under 2, or under 5 if that zero is sharp. The strongest peak of energy loss can lie far higher. Over 8 eV ε₁ often grazes zero, so the plasmon can be many eV wide, and another zero could have counted. Its energy hasn't been tested against measurement."], "values": {"unscreened_plasma_energy_of_free_electrons_eV": 5.02, "least_unscreened_plasma_energy_over_polarisations_eV": 3.99, "polarisation_of_plasmon_and_onset": "along c", "lowest_plasmon_eV": 17.66, "interband_onset_eV": null, "reflectance_percent": {"450 nm": 53, "550 nm": 54, "633 nm": 68, "650 nm": 70}, "permittivity_at_633_nm": {"ε1": -9.4, "ε2": 9.8}, "interband_ε2": {"0.5 eV": 70, "0.75 eV": 62, "1 eV": 62, "1.25 eV": 38, "1.5 eV": 18, "2 eV": 9.3, "3 eV": 8.9, "5 eV": 7.8}, "plasmonic_quality_−ε1/ε2_at_633_nm": 0.95, "colour_CIELAB": {"L*": 80, "a*": 6, "b*": 4, "C*": 7}, "sunlight_absorbed_by_an_opaque_piece_percent": 32, "daylight_through_a_10_nm_film_percent": 38, "width_of_hyperbolic_range_eV": 0.0, "absorption_of_a_small_sphere_in_water_um2_per_um3": {"400 to 700 nm": 24, "700 to 1350 nm": 3.4}, "mean_interband_ε2_from_800_to_2500_nm": 49}, "structure": {"cell": {"a": 7.273, "c": 4.016}, "sites": [["Ca", "1a", 0, 0, 0], ["Pt", "1c", "1/3", "2/3", 0], ["Pt", "3k", 0.7984, 0.2016, 0.5], ["Al", "3j", 0.5335, 0.4665, 0], ["Al", "3k", 0.1992, 0.8008, 0.5]], "relaxed_in": "r²SCAN", "starting_structure": "a guess, made by putting other elements into another crystal's structure, and relaxing or resizing it with learned potentials"}, "ground_state": {"method": "r²SCAN", "program": "dft", "energy_above_hull_meV_per_atom": 28, "magnetic_order": "none"}, "notes_on_the_results": {"notes": ["The free electrons' plasma energy is 5.02 eV (4.0 across c and 6.6 along c). The plasmon is given for light polarised along c, where the crystal conducts best. That polarisation's ε₁ first rises through zero at 3.41 eV, but with an ε₂ of 4.7 that is too damped to count as a plasmon. With such a loss a zero counts only if its width is under a fifth of its energy, and this one's width is 1.01 eV. The lowest zero that is sharp, or has little loss, is the plasmon at 17.66 eV.", "Up to 8 eV, the mean ε₂ of the transitions between bands has a local peak of 12 at 2.6 eV. For light polarised along c, the ε₂ of the transitions between bands is already over 1 at 0.3 eV, the lowest energy that is looked at, so no onset is given. A clear window, in which it stays under 1 just above the plasmon, is looked for only where the plasmon lies under 5 eV.", "At 633 nm, by axis, ε is −6.4 + 12i across c and −15 + 5.3i along c. Depending on the polarisation, it reflects 59% across c and 85% along c, a contrast of 27 points by the unrounded values.", "The absorption of a small sphere of it in water has no strong, clear peak between 0.5 and 5 eV, but rises to 59 μm² per μm³ by 5 eV. The sphere's plasmon needs ε₁ near −3.5 and a small ε₂.", "From 3.73 eV to 4.75 eV, ε₁ is negative for one polarisation and positive for another, and that is the widest of several such stretches. But to count as hyperbolic it has to be larger in size than ε₂ in both, and no such range is 0.05 eV wide. Within that stretch it comes nearest at 4.24 eV, where ε is −1.9 + 8.6i across c and 2.7 + 7.6i along c."]}, "run_times": {"this_property": ["r²SCAN single point with independent-particle optics (11 atoms, 396 k-points, 133 bands, k·p interpolation between the k-points): 96 s on 4 vCPUs (AMD EPYC)."]}}